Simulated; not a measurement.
{"formula": "LaCr4Al8", "space_group": "I4/mmm", "property": "surface energy and work function", "of": {"face": "(1 1 0)", "terminations": ["2 Al, with 2 Al at 0.79 Å and 2 Cr at 1.75 Å beneath it as cut", "LaCr2, with 2 Al at 1.48 Å beneath it as cut"]}, "method": {"name": "r²SCAN on a slab", "program": "dft", "known_error": "In our r²SCAN tests on four faces of Fe and Ni, work functions were 0.25 to 1.0 eV too low, and Fe's mean surface energy matched measurement; other magnets' are untested."}, "notes": ["The slab was started in the crystal's magnetic order, and no other was tried at the face.", "The surface stress is rough: in our test on one face of a metal, it went from 0.8 to 1.9 N/m with the mesh and the thickness.", "The moments are sizes, for each element's outermost atoms, however deep those lie. Each is within a sphere whose radius is about 0.4 of its atom's shortest bond, so a change in that bond at the face changes the value by that alone.", "The cut breaks 23.6 Cr–Al (2.64 to 2.80 Å), 17.7 La–Al (3.22 to 3.35 Å), 5.9 Al–Al (2.97 Å) and 5.9 La–Cr (3.49 Å) bonds per nm², for the two new faces together.", "The slab's two sides differ, so its energy and stress are their means, and any pair of numbers is in the order of the terminations.", "The slab is bare and stoichiometric. A learned potential (PET-OMat) chose its cut and starting positions, from which r²SCAN relaxed it, with its middle held. A reconstruction may have been missed, and no other thickness was tried.", "The remaining notes are on the crystal's structure and ground state.", "r²SCAN puts the magnetic metals Cr, Fe and Co too low in energy beside many of their compounds, so one that has been made can seem unstable, most of all where that element is among its competing phases.", "r²SCAN can give a metal moments that are too large, or that the real one lacks, and can choose the wrong order."], "values": {"mean_surface_energy_J_per_m2": 1.62, "work_function_eV": [4.13, 3.43], "mean_tensile_surface_stress_averaged_over_directions_N_per_m": 0.9, "outer_atoms_move_out_from_slab_middle_A": [{"Al": -0.13}, {"La": 0.05, "Cr": -0.07}], "moment_within_spheres_of_topmost_atoms_μB": [{"Cr": 2.98}, {"Cr": 3.56}], "their_moment_within_spheres_in_the_crystal_μB": [{"Cr": 3.02}, {"Cr": 3.02}]}, "structure": {"cell": {"a": 9.152, "c": 5.23}, "sites": [["La", "2a", 0, 0, 0], ["Cr", "8f", 0.25, 0.25, 0.25], ["Al", "8i", 0.3519, 0, 0], ["Al", "8j", 0.2709, 0.5, 0]], "relaxed_in": "r²SCAN", "starting_structure": "a calculated one from the Materials Project", "slab": {"atoms": 52, "thickness_A": 12.9, "surface_cell": {"a": 5.23, "b": 12.94, "gamma": 90.0}}}, "ground_state": {"method": "r²SCAN", "program": "dft", "energy_above_hull_meV_per_atom": 9, "magnetic_order": "antiferromagnetic"}, "notes_on_the_results": {"notes": ["Another cut of this face gives 1.72 J/m², as the mean of its two sides.", "Another cut of this face gives 1.77 J/m²."]}, "run_times": {"this_property": ["The learned potential PET-OMat, first guess at the structure, which DFT may not use (26 atoms): 9 s on 4 vCPUs (Intel Xeon).", "The learned potential PET-OMat, screening and relaxations of candidate slabs, 4 runs: from 39 s (at most 96 atoms, 1 face) to 2.5 min (at most 200 atoms, 6 faces) on 16 vCPUs (Intel Xeon), summing to 5.5 min.", "r²SCAN relaxation in a fixed cell, 6 runs (spin-polarised, cell with vacuum): from 87 s (52 atoms, 21 k-points, 7 steps) to 13 min (78 atoms, 16 k-points, 5 steps) on 16 vCPUs (Intel Xeon), summing to 22 min.", "r²SCAN single point, 7 runs (spin-polarised): from 76 s (52 atoms, 55 k-points, cell with vacuum) to 7.7 min (78 atoms, 36 k-points, cell with vacuum) on 16 vCPUs, summing to 21 min.", "r²SCAN single point (26 atoms, 528 k-points, spin-polarised): 5 s on one H100 GPU.", "r²SCAN single point (26 atoms, 605 k-points, spin-polarised): 8.0 min on 4 vCPUs (Intel Xeon 6975P-C).", "Together these used 14 vCPU-hours and 5 s of an H100.", "These runs were for 6 cuts of its faces together."]}}